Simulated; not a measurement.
{"formula": "Ca2YPd3", "space_group": "Cmmm", "property": "orbital make-up of the electronic states", "method": {"name": "r²SCAN, with Löwdin's projections of the states", "program": "our DFT code", "known_error": "In our tests on 61 crystals, our DFT code and VASP agreed within 0.05 eV on a centre and 1 point on a share nine times in ten, but another choice of orbitals often changes a share by 10 to 60% of itself, and typically moves a centre by 0.1 eV, or by 0.3 for an early metal's d and 0.7 for a metal's p."}, "notes": ["Our DFT code projects the states on free atoms' orbitals, made orthogonal by Löwdin's method, and our own script averages over energy, so counts and shares are approximate.", "A shell's centre is the mean energy of the middle 80% of its filled states, over all its element's atoms, and its marks are the means around their 10% and 90% points. Its count includes its share of the bonds, so a formally empty shell has one too.", "Energies are from the Fermi level, and states are counted down to −12 eV, or −17 for Y 4d. A shell may have gaps between its marks, so its centre is a mean and needn't be a level. Weight in a distant band can pull a mark far out, and the centre too.", "Densities of states are of both spins, and are converged to about 5%, except beside narrow peaks and in dips. Those at the Fermi level are averaged over about 0.1 eV, so beside a steep edge they take in its tail.", "The rest of the states lies in shells that aren't named, such as most elements' outer s, or in no orbital, as between the atoms. Most metals' empty p shells aren't projected on, so their neighbours' counts and shares take in part of that weight.", "The empty d shell of Ca is projected on for the shares, and not for the counts.", "The d shells of Ca and Y are wide enough to take in part of the neighbours' states, so their weight in the filled states and at the Fermi level can be too high."], "values": {"filled_shells": {"Y 4d": {"electrons_per_atom": 2.0, "centre_eV": -2.51, "lower_mark_eV": -3.9, "upper_mark_eV": -0.4}, "Pd 4d": {"electrons_per_atom": 9.5, "centre_eV": -3.07, "lower_mark_eV": -3.8, "upper_mark_eV": -2.3}}, "states_at_the_fermi_level_per_eV_per_atom": 0.43, "mean_states_per_eV_per_atom_in_ranges_from_the_fermi_level": {"−1.5 to 0 eV": 0.38, "−0.3 to 0 eV": 0.32, "0 to 0.3 eV": 0.5, "0 to 1.5 eV": 0.58}, "shares_at_the_fermi_level_percent": {"Y 4d": 29, "Ca 3d": 27, "Pd 4d": 11, "the rest": 33}, "states_at_the_fermi_level_per_eV_per_atom_of_its_element": {"Ca 3d": 0.35, "Y 4d": 0.76, "Pd 4d": 0.093}}, "structure": {"cell": {"a": 4.947, "b": 14.852, "c": 7.051}, "sites": [["Ca", "2a", 0, 0, 0], ["Ca", "2d", 0, 0, 0.5], ["Ca", "4i", 0, 0.3333, 0], ["Y", "4j", 0, 0.3366, 0.5], ["Pd", "4l", 0, 0.5, 0.2569], ["Pd", "8n", 0, 0.1728, 0.2689]], "relaxed_in": "r²SCAN", "starting_structure": "a calculated one from the Alexandria database"}, "ground_state": {"method": "r²SCAN", "program": "our DFT code", "energy_above_hull_meV_per_atom": 0, "magnetic_order": "none"}, "notes_on_the_results": {"notes": ["Within 1.5 eV of the Fermi level the density of states, per eV and atom and averaged over about 0.1 eV, is highest (0.67) at +1.05 eV. Within 1.5 eV of the Fermi level it is lowest (0.26) at −0.25 eV."]}, "run_times": {"this_property": ["Our DFT code, r²SCAN single point with density of states, 2 runs (12 atoms, 320 k-points, 1,960-point k-mesh for the density of states): 51 to 56 s each on 16 vCPUs (AMD EPYC).", "Of these, the runs added for the analysis of the shells (methods run: r²SCAN) used 15 vCPU-minutes.", "Of these, the runs added for the analysis of the Fermi level (methods run: r²SCAN) used 14 vCPU-minutes.", "A calculation may also rest on runs that weren't added for it."]}}